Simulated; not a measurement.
{"formula": "InTaO4", "space_group": "P2/c", "property": "Bader charges", "method": {"name": "r²SCAN, with Bader's analysis of the density", "program": "our DFT code", "known_error": "In our tests on over 100 crystals, our DFT code's and VASP's mean charges of an element differed by 0.01 e in the median, and by about 0.3 e at most, in perchlorates, where our DFT code's match a calculation with all the electrons."}, "notes": ["A Bader charge is not an oxidation state: in a salt it's usually smaller, and in an alloy it also counts how the atoms share the space.", "Our own script averages the atoms' charges, and gives any maximum of the density on a bond between two like atoms of a non-metal or metalloid to those atoms.", "The values leave out spin–orbit coupling.", "The remaining notes are on the crystal's structure and ground state.", "In a wide-gap oxide of Ti, V, Nb, Ta, Mo or W, the gap in r²SCAN is typically 0 to 15% below the measured edge of absorption, by our tests."], "values": {"mean_charges_e": {"In": 2.05, "Ta": 3.03, "O": -1.27}, "mean_basin_volumes_Å3": {"In": 11.4, "Ta": 9.2, "O": 13.0}}, "structure": {"cell": {"a": 4.843, "b": 5.799, "c": 5.168, "beta": 91.31}, "sites": [["In", "2e", 0, 0.1772, 0.25], ["Ta", "2f", 0.5, 0.6733, 0.25], ["O", "4g", 0.2404, 0.1202, 0.5994], ["O", "4g", 0.2856, 0.3969, 0.0633]], "relaxed_in": "r²SCAN", "starting_structure": "a measured one from the Crystallography Open Database"}, "ground_state": {"method": "r²SCAN", "program": "our DFT code", "energy_above_hull_meV_per_atom": 0, "magnetic_order": "none"}, "run_times": {"this_property": ["Our DFT code, r²SCAN single point with Bader charges (12 atoms, 256 k-points): 11 s on 4 vCPUs (AMD EPYC)."]}}